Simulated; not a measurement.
{"material": "bilayer Ni₂PTe₂", "family": "van der Waals bilayers", "design": {"layer": "Ni2PTe2"}, "joint": "bilayer Ni₂PTe₂", "method": "Two layers in vacuum, at 0 K, with their atoms and lattice relaxed in r²SCAN+rVV10 (PAW, 500 eV, and 700 eV for the lattice). They are also pressed up to 1.2 Å closer and relaxed again, and the lower minimum is kept. Stiffnesses are those between the layers' centres of mass, with each plane of atoms free to move as a whole, and that for shear is the mean of two directions. The parted layers keep the joint's lattice. Where a crystal has two unlike gaps that alternate, only one is calculated. Band gaps are found on a k-mesh, where any spin–orbit shift is r²SCAN's, and any shift to HSE06 is interpolated from a mesh that may be coarser. Energies and forces have no spin–orbit coupling or dipole correction. No other stacking, magnetic order or charge-density wave is sought.", "check_against_measurements": {"summary": "Against the shear modes of few-layer graphene, hBN and 18 stacks of chalcogenides, measured by Raman scattering or pump and probe, the mean shear stiffness was 38% off in a change between two of them, and it met the check's bar only without Bi₂Te₃ (Zhao et al., 2014), which had been set aside beforehand. It was too low in every case, and by 26 to 62% in the tellurides, among them MnBi₂Te₄ (Bartram et al., 2022), the only magnet or ternary, and one crystal's softer direction was threefold off (Froehlicher et al., 2017). Against breathing modes the normal stiffness was too low in 17 of 20 crystals, and most of its error is from Bi₂Te₃ and MnBi₂Te₄, whose measurements others contradict. The gap was 0.15 Å wider on average than 26 bulk crystals' (Crystallography Open Database), or 0.08 Å without the four whose outermost atoms are pnictogens. The work of separation missed its bar, and at 0.19 J/m² off in a change did no better than predicting none.", "properties": {"shear stiffness": {"bar": "met", "least_change_taken_as_resolved": "40%"}, "normal stiffness": {"bar": "missed, with an error in a change of 76% on all 20 crystals, against a bar of 28%, and 104% for predicting no change", "least_change_taken_as_resolved": "80%"}, "gap between the layers": {"bar": "missed, with an error in a change of 0.33 Å, against a bar of 0.15, and 0.64 for predicting no change", "least_change_taken_as_resolved": "0.35 Å"}}, "failed": {"work of separation": "an error in a change of 0.19 J/m², against a bar of 0.10 and 0.19 for predicting no change"}}, "start": "The layers began as they lie in a library's structure of the crystal, which a learned potential had relaxed. The library doesn't list that structure as measured. Their gap began at 3.57 Å. Once relaxed, they were pressed 1.2 Å closer and relaxed again, which led to the same energy, within 0.002 J/m².", "spins": "The spins began parallel. The cell's moment is 0.00 μB.", "k_mesh": [17, 17], "values": {"normal_stiffness_GPa_per_nm": 46.9, "breathing_mode_per_cm": 20.9, "breathing_mode_share_of_rigid_motion": 1.0, "shear_stiffness_GPa_per_nm": 4.3, "shear_modes_per_cm": [6.3, 6.3], "gap_between_outermost_nuclei_angstrom": 3.556, "nearest_atoms": "Te–Te", "nearest_distance_angstrom": 4.11, "work_of_separation_J_per_m2": 0.365, "rigid_pull_angstrom_and_J_per_m2": [[-0.3665, 0.0433], [-0.1865, 0.0099], [-0.0065, 0.0], [0.1735, 0.0066], [0.3535, 0.024], [0.5335, 0.0477], [0.7135, 0.0742], [0.8935, 0.1015], [1.0735, 0.1279]], "one_layer_as_it_lies_in_the_joint": {"method": "r²SCAN+rVV10 without spin–orbit coupling", "band_gap_eV": 0}, "bilayer": {"method": "r²SCAN+rVV10 without spin–orbit coupling", "band_gap_eV": 0}}, "structure_before_relaxing": {"lattice_angstrom": [[3.6258, 0.0, 0.0], [-1.8129, 3.14, 0.0], [0.0, 0.0, 29.16]], "symbols": ["Ni", "Te", "P", "Ni", "Te", "Ni", "Te", "P", "Ni", "Te"], "positions_angstrom": [[0.0, 0.0, 8.979], [1.813, 1.047, 7.542], [0.0, 2.093, 10.169], [0.0, 0.0, 11.358], [1.813, 1.047, 12.795], [0.0, 0.0, 17.802], [0.0, 2.093, 16.365], [1.813, 1.047, 18.991], [0.0, 0.0, 20.181], [0.0, 2.093, 21.618]], "layer": [0, 0, 0, 0, 0, 1, 1, 1, 1, 1]}, "structure": {"lattice_angstrom": [[3.5758, 0.0, 0.0], [-1.7879, 3.0968, 0.0], [0.0, 0.0, 29.16]], "symbols": ["Ni", "Te", "P", "Ni", "Te", "Ni", "Te", "P", "Ni", "Te"], "positions_angstrom": [[0.0, 0.0, 9.008], [1.788, 1.032, 7.559], [0.0, 2.065, 10.187], [0.0, 0.0, 11.361], [1.788, 1.032, 12.805], [0.0, 0.0, 17.805], [0.0, 2.065, 16.361], [1.788, 1.032, 18.98], [0.0, 0.0, 20.159], [0.0, 2.065, 21.608]], "layer": [0, 0, 0, 0, 0, 1, 1, 1, 1, 1]}, "run_times": ["r²SCAN+rVV10 relaxation of the lattice in the DFT code, 2 runs (10 atoms): 128 to 232 s each on 16 vCPUs (Intel Xeon).", "r²SCAN+rVV10 relaxation, 3 runs (5 to 10 atoms): 16 to 38 s each on 16 vCPUs (AMD EPYC, Intel Xeon).", "r²SCAN+rVV10 single points, 35 runs (10 atoms): 14 to 274 s each on 16 vCPUs (AMD EPYC, Intel Xeon).", "r²SCAN+rVV10 band edges, 2 runs (5 to 10 atoms): 21 to 80 s each on 16 vCPUs (AMD EPYC)."]}